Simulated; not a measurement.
{"formula": "HgGeSe", "space_group": "Pmn2_1", "property": "point defect", "of": {"defect": "Se vacancy"}, "method": {"name": "r²SCAN+rVV10 supercell at one k-point, searched from several starting structures in PBEsol, corrected for its size, and set against HSE06's band edges", "program": "VASP 6.6.1, with our DFT code for the band edges and the permittivity, and pydefect 0.10.1 for the correction", "known_error": "Seven anion vacancies' levels were 0.6 eV from measured ones on average; formation energies were 0.5 eV off for Schottky and Frenkel pairs, nearly all in halides, and a like calculation of neutral oxygen vacancies was 0.8 eV off."}, "caution": "Some of these results are doubtful; see the notes after them.", "structure": {"cell": {"a": 3.644, "b": 7.457, "c": 5.806}, "sites": [["Hg", "2a", 0, 0.0284, 0], ["Ge", "2a", 0, 0.6318, 0.353], ["Se", "2a", 0, 0.6026, 0.7954]], "relaxed_in": "r²SCAN+rVV10", "starting_structure": "a calculated one from the Alexandria database"}, "values": {"stable_charges": null, "transition_levels": null, "formation_energy_with_fermi_level_at_valence_band_top_eV": null, "formation_energy_with_fermi_level_in_mid_gap_eV": null}, "ground_state": {"method": "r²SCAN+rVV10", "program": "our DFT code", "energy_above_hull_meV_per_atom": 83, "magnetic_order": "none"}, "notes_on_the_results": {"notes": ["Charges from +2 to −2 were calculated, in a supercell of 48 atoms whose images lie 11.6 Å apart. There, at one mean-value k-point, away from Γ, VASP relaxed nine defect structures with PBEsol, and then, with r²SCAN+rVV10, the best at each charge that the defect held. A relaxation stops, often at its first step in the second functional, once it is predicted to gain under 4 meV more in the first or 8 meV in the second, and that gain is counted. One that runs out of steps may have up to 50 meV left. The size correction (after Kumagai and Oba) uses a static permittivity taken as 16 to 24 by axis. In our DFT code's perturbation theory with r²SCAN a polar vibration is too near zero in frequency to fix the permittivity, and that vibration is taken as real and very soft.", "The band edges are HSE06's, by our DFT code, 0.5 eV apart. Aligned by the mean electrostatic potential, HSE06's valence-band top lies 0.03 eV below r²SCAN+rVV10's, and its conduction-band bottom 0.09 eV above r²SCAN+rVV10's, whose gap is 0.43 eV with the supercell's settings. These values leave out spin–orbit coupling, which narrows the ground state's gap by 0.09 eV. Unless it is said below, a deep level stays put while those edges move, so its depth changes by that edge's shift.", "The defect's levels aren't settled, since at a charge of +2, 0 and −2 the whole cell rearranged. Started from the same rearrangement, the perfect supercell falls by 0.64 eV in PBEsol, so at the search's rough settings the crystal itself isn't stable.", "These further numbers aren't settled. States at a charge of +2, 0 and −2 aren't counted, since the whole cell rearranged. If they are counted, then by r²SCAN+rVV10's own states, at +2, 0 and −2, (+2/0) lies 0.14 eV below the conduction-band bottom, and the uncounted state at a charge of −2 misses being stable by 0.41 eV. A rearranged cell's energy may include the 0.64 eV that the perfect supercell gains too. The formation energy in mid-gap is then 0.75 eV, under the conditions of growth that favour the defect most.", "The remaining notes are on the crystal's structure and ground state.", "The crystal's relaxation moved far from the starting structure.", "Another structure of this formula, one from Alexandria in space group P2_1/m, lies 12 meV per atom below the crystal.", "In r²SCAN+rVV10, a gap as narrow as this crystal's is often half the real one, or less."]}, "run_times": {"this_property": ["Our DFT code, r²SCAN single point, 2 runs (6 atoms): 8 s (60 k-points) and 14 s (240 k-points) on 4 vCPUs (AMD EPYC).", "Our DFT code, r²SCAN single point with band energies, 5 runs (6 atoms, 144 k-points): from 11 s (bands at 10 k-points) to 23 s (bands at 164 k-points) on 4 vCPUs (AMD EPYC), summing to 72 s.", "Our DFT code, HSE06 single point with band energies (6 atoms, 108 k-points, bands at 6 k-points): 1.9 min on 16 vCPUs (AMD EPYC).", "Our DFT code, r²SCAN single point with band energies (6 atoms, 128 k-points, bands at 4 k-points): 10 s on 4 vCPUs (AMD EPYC).", "Our DFT code, r²SCAN DFPT Γ-point phonons, permittivity and Born charges with their ground state (6 atoms, 144 k-points, 576-point k-mesh for the density and further k-points of its own for the field's response): 55 s on 16 vCPUs (AMD EPYC).", "pydefect, finite-size charge corrections, 10 runs: 2 to 3 s each on 4 vCPUs, summing to 23 s.", "Its runs, timed or not, include those on the perfect crystal, and any on an element, but not those behind its hull of competing phases."]}}